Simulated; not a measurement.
{"formula": "Zr4SnGe", "space_group": "P4/mcc", "property": "Mössbauer parameters", "of": {"nucleus": "119Sn"}, "method": {"name": "r²SCAN", "program": "dft", "known_error": "In our tests its isomer shifts missed 27 measured ones by 0.12 mm/s on average, and its splittings were typically a quarter off, and too large for tin(II)."}, "notes": ["The parameters are for atoms at rest. Velocities are for the γ ray of 23.87 keV. The splitting has the sign of eQVzz, for the excited level's tabulated quadrupole moment Q of −132 mb (Stone, IAEA, INDC(NDS)-0833, 2021).", "The isomer shift is against CaSnO₃ or SnO₂, from the density at the nucleus by a straight line that is fitted to the measured shifts of 27 sites. How well it ranks similar crystals hasn't been tested.", "Spin–orbit coupling is left out, which can move the gradients at and beside Sn. In our tests it moved some heavy elements' by next to nothing, and Bi's in Bi₂Se₃ by over half."], "structure": {"cell": {"a": 6.797, "c": 5.577}, "sites": [["Zr", "8m", 0.1625, 0.3562, 0], ["Sn", "2a", 0, 0, 0.25], ["Ge", "2c", 0.5, 0.5, 0.25]], "relaxed_in": "r²SCAN", "starting_structure": "a calculated one from the Alexandria database"}, "values": {"sites": {"Sn": {"isomer_shift_mm_per_s": 1.73, "quadrupole_splitting_mm_per_s": -1.48, "Vzz_1e21_V_per_m2": 17.9, "asymmetry": 0, "Vzz_axis": "along c (towards a neighbouring Sn)"}}}, "ground_state": {"method": "r²SCAN", "program": "dft", "energy_above_hull_meV_per_atom": 56, "magnetic_order": "none"}, "notes_on_the_results": {"notes": ["By Löwdin's projections, Sn's valence shell holds 1.28 s and 3.14 p electrons, of which the p orbital along the axis of Vzz holds 0.84 electrons, and the two across it 1.15 each on average. These counts move charge from anions to cations, so they compare only between sites with like neighbours, and to about 0.03 electron. In our tests such counts followed large changes of a gradient, but not always those of about 10%. In a few test crystals an s electron was worth about +3.6 mm/s of shift, and a p electron −0.4."]}, "run_times": {"this_property": ["r²SCAN single point with electric field gradients (12 atoms, 768 k-points): 12 s on 16 vCPUs (AMD EPYC).", "r²SCAN single point with electric field gradients (12 atoms, 350 k-points): 20 s on 4 vCPUs (AMD EPYC).", "r²SCAN single point (12 atoms, 350 k-points): 31 s on 4 vCPUs (AMD EPYC).", "Together these used 6.6 vCPU-minutes."]}}